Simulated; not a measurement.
{"formula": "Gd2Sn2O7", "space_group": "Fd-3m", "property": "core-level shift in X-ray photoemission", "of": {"line": "Sn 3d", "reference": "white tin, in space group 141"}, "method": {"name": "r²SCAN without spin–orbit coupling, with a core electron taken out of one atom in a supercell of 88 atoms, and the valence electrons relaxed (ΔSCF). Our own script subtracts the reference crystal's result", "program": "VASP 6.6.1, with our DFT code and pydefect 0.10.1 for a charged supercell's images", "known_error": "Our only tests on magnets were ten lines of Fe, Co, Ni, NiO, Co₃Sn₂S₂, CuBi₂O₄ and VN (to which r²SCAN gives moments), of which divalent Cu's lay 1.5 eV below the measured one, and the others from 0.7 below to 0.4 above, while in ionic oxides without moments most lines were about 1 eV too high."}, "notes": ["Counted from the valence band's top, as the known error's measurements of such crystals are too, a shift tells as much of that top as of the atom's charge. Counted from the Fermi level, as most spectra are, the line would lie higher by up to that top's real distance from the conduction band. The top is r²SCAN's, whose error differs between kinds of state, so a small shift between two crystals with unlike tops may be the functional's.", "The f states of Gd are treated as ordinary bands, without spin–orbit coupling or a correction for their correlation. If they lie at the valence band's top, the energy, which is counted from there, is less sure than usual.", "A positive shift is a higher binding energy than the reference's. The initial-state part is from the level's depth in the ground state, and the screening part is positive where the hole is screened less well than in the reference. Satellites, vibrations and surfaces are left out.", "The level's depth is from the crystal's own cell, and the screening part from two runs of the supercell with the same settings, with the hole and without. There the hole's atom is a species of its own, and the others may have softer PAW files.", "The reference was calculated at its measured structure.", "The remaining notes are on the crystal's structure and ground state.", "The gap in r²SCAN is typically 20 to 30% too narrow, by our tests.", "r²SCAN can choose the wrong magnetic order, or give one to a crystal that really has none."], "values": {"binding_energy_from_the_valence_band_top_eV": 484.0, "binding_energy_shift_eV": -0.9, "initial_state_part_eV": -2.65, "screening_part_eV": 1.75, "counted_from": "the valence band's top", "reference_counted_from": "the Fermi level"}, "structure": {"origin_choice": 2, "cell": {"a": 10.478}, "sites": [["Gd", "16c", 0, 0, 0], ["Sn", "16d", 0.5, 0.5, 0.5], ["O", "8a", 0.125, 0.125, 0.125], ["O", "48f", 0.4144, 0.125, 0.125]], "relaxed_in": "r²SCAN", "starting_structure": "a calculated one from the Materials Project"}, "ground_state": {"method": "r²SCAN", "program": "our DFT code", "energy_above_hull_meV_per_atom": 0, "magnetic_order": "antiferromagnetic"}, "notes_on_the_results": {"notes": ["The spins were started in the crystal's antiferromagnetic order. The reference, white tin, is calculated with no moments allowed, so any shift includes what the moments themselves do.", "The hole leaves the supercell charged. The screening part includes a correction of +0.42 eV for its periodic images, with the electrons' permittivity of 4.6 that our DFT code gives in PBEsol."]}, "run_times": {"this_property": ["Our DFT code, PBEsol DFPT permittivity and Born charges with their ground state (22 atoms, 3×3×3 k-mesh, 4×4×4 k-mesh for the field's response in a reduced basis, spin-polarised): 2.4 min on 16 vCPUs (AMD EPYC).", "pydefect, image-charge correction: 2 s on 4 vCPUs (Intel Xeon).", "Its runs, timed or not, include those on its reference."]}}